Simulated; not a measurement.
{"series": "Loss of L from ZnEt2L as a neutral molecule, in the gas", "what_changes": "the ligand L", "about": "These values are gathered from the members' own records, and the series may have further members that aren't given here. A pair of members is compared in the methods that have both. The methods disagree on it if two put it in opposite orders, each by more than any stated margin, and it's otherwise too close to tell if one is within that margin. Signs are counted likewise. A percentage is null where the mean size is within the margin. Agreement between methods doesn't show that they're right.", "quantities": [{"quantity": "the reaction's enthalpy at 298 K, in kJ/mol", "methods_and_checks": ["Single points, in Gaussian bases, on PBE0-D3(BJ) structures, with shared vibrational and spin–orbit terms. CCSD(T) is in a triple-zeta basis, with MP2's correction to quadruple zeta. A member may never have been made. The check that follows covers only the members that are marked as within it. On 25 measured binding enthalpies of neutral ligands (mostly CO on transition metals, and amines and ethers on group 13), ωB97M-V is off by a mean of 13 kJ/mol (12%), and misses the marks that were set beforehand."], "members": [{"member": "ZnEt2(C2H4) (L = C2H4, ethylene)", "note": "In the lowest form found, C2H4 is only loosely held, over 1.3 times the sum of the covalent radii from the centre.", "ωB97M-V": 12.9, "PBE0-D3(BJ)": 13.2, "r²SCAN-D4": 13.1, "ωB97M(2)": 12.1, "CCSD(T)": 14.0}, {"member": "ZnEt2(CO) (L = CO, carbonyl)", "note": "In the lowest form found, CO is only loosely held, over 1.3 times the sum of the covalent radii from the centre.", "ωB97M-V": 6.2, "PBE0-D3(BJ)": 7.0, "r²SCAN-D4": 5.6, "ωB97M(2)": 5.5, "CCSD(T)": 6.1}, {"member": "ZnEt2(PMe3) (L = PMe3, trimethylphosphine)", "ωB97M-V": 32.6, "PBE0-D3(BJ)": 38.3, "r²SCAN-D4": 36.5, "ωB97M(2)": 32.4, "CCSD(T)": 34.0}, {"member": "ZnEt2(AsH3) (L = AsH3, arsine)", "note": "In the lowest form found, AsH3 is only loosely held, over 1.3 times the sum of the covalent radii from the centre.", "ωB97M-V": 10.2, "PBE0-D3(BJ)": 12.2, "r²SCAN-D4": 10.4, "ωB97M(2)": 9.8, "CCSD(T)": 10.8}, {"member": "ZnEt2(NH3) (L = NH3, ammine)", "ωB97M-V": 32.0, "PBE0-D3(BJ)": 31.1, "r²SCAN-D4": 33.3, "ωB97M(2)": 30.8, "CCSD(T)": 32.2}, {"member": "ZnEt2(NH2Me) (L = NH2Me, methylamine)", "ωB97M-V": 41.5, "PBE0-D3(BJ)": 39.9, "r²SCAN-D4": 42.5, "ωB97M(2)": 41.5, "CCSD(T)": 44.8}, {"member": "ZnEt2(NHMe2) (L = NHMe2, dimethylamine)", "ωB97M-V": 43.5, "PBE0-D3(BJ)": 41.4, "r²SCAN-D4": 44.5, "ωB97M(2)": 44.9, "CCSD(T)": 49.5}, {"member": "ZnEt2(NMe3) (L = NMe3, trimethylamine)", "ωB97M-V": 42.3, "PBE0-D3(BJ)": 38.6, "r²SCAN-D4": 42.4, "ωB97M(2)": 44.3, "CCSD(T)": 50.0}, {"member": "ZnEt2(py) (L = py, pyridine)", "ωB97M-V": 41.8, "PBE0-D3(BJ)": 40.0, "r²SCAN-D4": 42.0, "ωB97M(2)": 43.6, "CCSD(T)": 46.5}, {"member": "ZnEt2(NCMe) (L = NCMe, acetonitrile)", "note": "In the lowest form found, NCMe is only loosely held, over 1.3 times the sum of the covalent radii from the centre.", "ωB97M-V": 19.1, "PBE0-D3(BJ)": 17.5, "r²SCAN-D4": 18.4, "ωB97M(2)": 19.2, "CCSD(T)": 20.1}, {"member": "ZnEt2(OH2) (L = OH2, aqua)", "ωB97M-V": 22.9, "PBE0-D3(BJ)": 19.6, "r²SCAN-D4": 24.4, "ωB97M(2)": 21.2, "CCSD(T)": 22.0}, {"member": "ZnEt2(OMe2) (L = OMe2, dimethyl ether)", "note": "In the lowest form found, OMe2 is only loosely held, over 1.3 times the sum of the covalent radii from the centre.", "ωB97M-V": 28.2, "PBE0-D3(BJ)": 24.0, "r²SCAN-D4": 26.8, "ωB97M(2)": 28.6, "CCSD(T)": 32.1}, {"member": "ZnEt2(thf) (L = thf, tetrahydrofuran)", "ωB97M-V": 32.5, "PBE0-D3(BJ)": 27.9, "r²SCAN-D4": 30.7, "ωB97M(2)": 32.9, "CCSD(T)": 37.3}, {"member": "ZnEt2(SMe2) (L = SMe2, dimethyl sulfide)", "ωB97M-V": 28.9, "PBE0-D3(BJ)": 30.4, "r²SCAN-D4": 31.0, "ωB97M(2)": 28.8, "CCSD(T)": 30.8}], "agreement": {"margin": 4.0, "all methods": {"on_each_member's_sign": {"agree": 14, "disagree": 0}, "on_each_pair's_order": {"agree": 67, "disagree": 0, "too_close_to_tell": 24}}, "PBE0-D3(BJ) against ωB97M-V": {"on_each_member's_sign": {"agree": 14, "disagree": 0}, "on_each_pair's_order": {"agree": 69, "disagree": 0, "too_close_to_tell": 22}, "mean_difference": -0.964, "mean_absolute_difference_as_percent_of_the_mean_size": 8.6, "mean_absolute_difference_in_changes_between_members_as_percent_of_their_mean_size": 22.2}, "r²SCAN-D4 against ωB97M-V": {"on_each_member's_sign": {"agree": 14, "disagree": 0}, "on_each_pair's_order": {"agree": 72, "disagree": 0, "too_close_to_tell": 19}, "mean_difference": 0.5, "mean_absolute_difference_as_percent_of_the_mean_size": 4.1, "mean_absolute_difference_in_changes_between_members_as_percent_of_their_mean_size": 11.6}, "ωB97M(2) against ωB97M-V": {"on_each_member's_sign": {"agree": 14, "disagree": 0}, "on_each_pair's_order": {"agree": 73, "disagree": 0, "too_close_to_tell": 18}, "mean_difference": 0.0714, "mean_absolute_difference_as_percent_of_the_mean_size": 2.8, "mean_absolute_difference_in_changes_between_members_as_percent_of_their_mean_size": 8.6}, "CCSD(T) against ωB97M-V": {"on_each_member's_sign": {"agree": 14, "disagree": 0}, "on_each_pair's_order": {"agree": 73, "disagree": 0, "too_close_to_tell": 18}, "mean_difference": 2.54, "mean_absolute_difference_as_percent_of_the_mean_size": 9.5, "mean_absolute_difference_in_changes_between_members_as_percent_of_their_mean_size": 20.5}}}, {"quantity": "the length of the bond that breaks, in Å", "methods_and_checks": ["Relaxed in PBE0-D3(BJ), in the DFT code. On 33 measured gas-phase bond lengths, PBE0-D3(BJ) is off by a mean of 0.009 Å (0.5%), and passes the marks that were set beforehand."], "members": [{"member": "ZnEt2(PMe3) (L = PMe3, trimethylphosphine)", "PBE0-D3(BJ)": 2.696}, {"member": "ZnEt2(NH3) (L = NH3, ammine)", "PBE0-D3(BJ)": 2.338}, {"member": "ZnEt2(NH2Me) (L = NH2Me, methylamine)", "PBE0-D3(BJ)": 2.311}, {"member": "ZnEt2(NHMe2) (L = NHMe2, dimethylamine)", "PBE0-D3(BJ)": 2.324}, {"member": "ZnEt2(NMe3) (L = NMe3, trimethylamine)", "PBE0-D3(BJ)": 2.379}, {"member": "ZnEt2(py) (L = py, pyridine)", "PBE0-D3(BJ)": 2.331}, {"member": "ZnEt2(OH2) (L = OH2, aqua)", "PBE0-D3(BJ)": 2.428}, {"member": "ZnEt2(thf) (L = thf, tetrahydrofuran)", "PBE0-D3(BJ)": 2.436}, {"member": "ZnEt2(SMe2) (L = SMe2, dimethyl sulfide)", "PBE0-D3(BJ)": 2.822}]}]}